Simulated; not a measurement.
{"series": "dissociative adsorption, as the site's atoms change (reaction: Ge₂H₆(g) → GeH₃* + GeH₃*; crystal: Si; face: (110); cover of the other sites: H; site: two bonded surface atoms)", "what_changes": "the site's atoms", "about": "These values are gathered from the members' own records, and the series may have further members that aren't given here. A pair of members is compared in the methods that have both. The methods disagree on it if two put it in opposite orders, each by more than any stated margin, and it's otherwise too close to tell if one is within that margin. Signs are counted likewise. A percentage is null where the mean size is within the margin. Agreement between methods doesn't show that they're right.", "quantities": [{"quantity": "the barrier from the lowest earlier minimum on the surface to the saddle, in eV", "methods_and_checks": ["Plane-wave PAW DFT on slabs in the DFT code, with no zero-point terms. A learned potential proposed the structures, r²SCAN+rVV10 converged them, and any other method is a single point on those. This sort of step missed our check against measurements. Against 3 measured activation energies of hydrides' and HCl's sticking on Si(001) and Ge(001), with zero-point terms added and the lowest of our mechanisms for each, r²SCAN+rVV10 was off by 0.33 eV on average (98% of their mean size), and too low in each. On the same structures the error was 0.26 eV (77%) in HSE06-D3(BJ), 0.21 eV (62%) in rev-vdW-DF2, 0.19 eV (57%) in RPBE. An apparent activation energy of sticking is only a rough measure of the saddle's energy from the gas. RPBE has no dispersion term, so can put a state that dispersion binds, as it does a large adsorbed molecule, far too high. The methods' agreement is therefore also counted without it. A value “on a cluster” is a hybrid's on the slab, corrected to the named method on a cluster that is cut from it, and so isn't independent of that hybrid's."], "members": [{"member": "at two bonded surface atoms (bare Ge and bare Ge)", "note": "Its own record lists a doubt.", "r²SCAN+rVV10": 0.75, "CCSD(T) on a cluster": 0.86, "HSE06-D3(BJ)": 0.75, "rev-vdW-DF2": 0.74, "RPBE": 0.84, "ωB97M-V on a cluster": 0.89}, {"member": "at two bonded surface atoms (bare Si and bare Ge)", "note": "Its own record lists a doubt.", "r²SCAN+rVV10": 0.54, "CCSD(T) on a cluster": 0.7, "HSE06-D3(BJ)": 0.55, "rev-vdW-DF2": 0.51, "RPBE": 0.57, "ωB97M-V on a cluster": 0.74}, {"member": "at two bonded surface atoms (bare Si and bare Si)", "note": "Its own record lists a doubt.", "r²SCAN+rVV10": 0.43, "CCSD(T) on a cluster": 0.61, "HSE06-D3(BJ)": 0.46, "rev-vdW-DF2": 0.39, "RPBE": 0.44, "ωB97M-V on a cluster": 0.62}], "agreement": {"margin": 0.03, "all methods but CCSD(T) on a cluster and RPBE and ωB97M-V on a cluster": {"on_each_member's_sign": {"agree": 3, "disagree": 0}, "on_each_pair's_order": {"agree": 3, "disagree": 0}}, "all methods": {"on_each_member's_sign": {"agree": 3, "disagree": 0}, "on_each_pair's_order": {"agree": 3, "disagree": 0}}, "HSE06-D3(BJ) against r²SCAN+rVV10": {"on_each_member's_sign": {"agree": 3, "disagree": 0}, "on_each_pair's_order": {"agree": 3, "disagree": 0}, "mean_difference": 0.0133, "mean_absolute_difference_as_percent_of_the_mean_size": 2.3, "mean_absolute_difference_in_changes_between_members_as_percent_of_their_mean_size": 9.4}, "rev-vdW-DF2 against r²SCAN+rVV10": {"on_each_member's_sign": {"agree": 3, "disagree": 0}, "on_each_pair's_order": {"agree": 3, "disagree": 0}, "mean_difference": -0.0267, "mean_absolute_difference_as_percent_of_the_mean_size": 4.7, "mean_absolute_difference_in_changes_between_members_as_percent_of_their_mean_size": 9.4}, "CCSD(T) on a cluster against r²SCAN+rVV10": {"on_each_member's_sign": {"agree": 3, "disagree": 0}, "on_each_pair's_order": {"agree": 3, "disagree": 0}, "mean_difference": 0.15, "mean_absolute_difference_as_percent_of_the_mean_size": 26.2, "mean_absolute_difference_in_changes_between_members_as_percent_of_their_mean_size": 21.9}, "RPBE against r²SCAN+rVV10": {"on_each_member's_sign": {"agree": 3, "disagree": 0}, "on_each_pair's_order": {"agree": 3, "disagree": 0}, "mean_difference": 0.0433, "mean_absolute_difference_as_percent_of_the_mean_size": 7.6, "mean_absolute_difference_in_changes_between_members_as_percent_of_their_mean_size": 25.0}, "ωB97M-V on a cluster against r²SCAN+rVV10": {"on_each_member's_sign": {"agree": 3, "disagree": 0}, "on_each_pair's_order": {"agree": 3, "disagree": 0}, "mean_difference": 0.177, "mean_absolute_difference_as_percent_of_the_mean_size": 30.8, "mean_absolute_difference_in_changes_between_members_as_percent_of_their_mean_size": 18.7}}}, {"quantity": "the largest rise on the whole way from the reactants to the products, any desorption included, in eV", "methods_and_checks": ["Plane-wave PAW DFT on slabs in the DFT code, with no zero-point terms. A learned potential proposed the structures, r²SCAN+rVV10 converged them, and any other method is a single point on those. This sort of step missed our check against measurements. Against 3 measured activation energies of hydrides' and HCl's sticking on Si(001) and Ge(001), with zero-point terms added and the lowest of our mechanisms for each, r²SCAN+rVV10 was off by 0.33 eV on average (98% of their mean size), and too low in each. On the same structures the error was 0.26 eV (77%) in HSE06-D3(BJ), 0.21 eV (62%) in rev-vdW-DF2, 0.19 eV (57%) in RPBE. An apparent activation energy of sticking is only a rough measure of the saddle's energy from the gas. RPBE has no dispersion term, so can put a state that dispersion binds, as it does a large adsorbed molecule, far too high. The methods' agreement is therefore also counted without it. A value “on a cluster” is a hybrid's on the slab, corrected to the named method on a cluster that is cut from it, and so isn't independent of that hybrid's."], "members": [{"member": "at two bonded surface atoms (bare Ge and bare Ge)", "note": "Its own record lists a doubt.", "r²SCAN+rVV10": 0.75, "CCSD(T) on a cluster": 0.86, "HSE06-D3(BJ)": 0.75, "rev-vdW-DF2": 0.74, "RPBE": 1.06, "ωB97M-V on a cluster": 0.89}, {"member": "at two bonded surface atoms (bare Si and bare Ge)", "note": "Its own record lists a doubt.", "r²SCAN+rVV10": 0.54, "CCSD(T) on a cluster": 0.7, "HSE06-D3(BJ)": 0.55, "rev-vdW-DF2": 0.51, "RPBE": 0.75, "ωB97M-V on a cluster": 0.74}, {"member": "at two bonded surface atoms (bare Si and bare Si)", "note": "Its own record lists a doubt.", "r²SCAN+rVV10": 0.43, "CCSD(T) on a cluster": 0.61, "HSE06-D3(BJ)": 0.46, "rev-vdW-DF2": 0.39, "RPBE": 0.58, "ωB97M-V on a cluster": 0.62}], "agreement": {"margin": 0.03, "all methods but CCSD(T) on a cluster and RPBE and ωB97M-V on a cluster": {"on_each_member's_sign": {"agree": 3, "disagree": 0}, "on_each_pair's_order": {"agree": 3, "disagree": 0}}, "all methods": {"on_each_member's_sign": {"agree": 3, "disagree": 0}, "on_each_pair's_order": {"agree": 3, "disagree": 0}}, "HSE06-D3(BJ) against r²SCAN+rVV10": {"on_each_member's_sign": {"agree": 3, "disagree": 0}, "on_each_pair's_order": {"agree": 3, "disagree": 0}, "mean_difference": 0.0133, "mean_absolute_difference_as_percent_of_the_mean_size": 2.3, "mean_absolute_difference_in_changes_between_members_as_percent_of_their_mean_size": 9.4}, "rev-vdW-DF2 against r²SCAN+rVV10": {"on_each_member's_sign": {"agree": 3, "disagree": 0}, "on_each_pair's_order": {"agree": 3, "disagree": 0}, "mean_difference": -0.0267, "mean_absolute_difference_as_percent_of_the_mean_size": 4.7, "mean_absolute_difference_in_changes_between_members_as_percent_of_their_mean_size": 9.4}, "CCSD(T) on a cluster against r²SCAN+rVV10": {"on_each_member's_sign": {"agree": 3, "disagree": 0}, "on_each_pair's_order": {"agree": 3, "disagree": 0}, "mean_difference": 0.15, "mean_absolute_difference_as_percent_of_the_mean_size": 26.2, "mean_absolute_difference_in_changes_between_members_as_percent_of_their_mean_size": 21.9}, "RPBE against r²SCAN+rVV10": {"on_each_member's_sign": {"agree": 3, "disagree": 0}, "on_each_pair's_order": {"agree": 3, "disagree": 0}, "mean_difference": 0.223, "mean_absolute_difference_as_percent_of_the_mean_size": 39.0, "mean_absolute_difference_in_changes_between_members_as_percent_of_their_mean_size": 50.0}, "ωB97M-V on a cluster against r²SCAN+rVV10": {"on_each_member's_sign": {"agree": 3, "disagree": 0}, "on_each_pair's_order": {"agree": 3, "disagree": 0}, "mean_difference": 0.177, "mean_absolute_difference_as_percent_of_the_mean_size": 30.8, "mean_absolute_difference_in_changes_between_members_as_percent_of_their_mean_size": 18.7}}}, {"quantity": "the saddle's energy from the gas, in eV", "methods_and_checks": ["Plane-wave PAW DFT on slabs in the DFT code, with no zero-point terms. A learned potential proposed the structures, r²SCAN+rVV10 converged them, and any other method is a single point on those. This sort of step missed our check against measurements. Against 3 measured activation energies of hydrides' and HCl's sticking on Si(001) and Ge(001), with zero-point terms added and the lowest of our mechanisms for each, r²SCAN+rVV10 was off by 0.33 eV on average (98% of their mean size), and too low in each. On the same structures the error was 0.26 eV (77%) in HSE06-D3(BJ), 0.21 eV (62%) in rev-vdW-DF2, 0.19 eV (57%) in RPBE. An apparent activation energy of sticking is only a rough measure of the saddle's energy from the gas. RPBE has no dispersion term, so can put a state that dispersion binds, as it does a large adsorbed molecule, far too high. The methods' agreement is therefore also counted without it. A value “on a cluster” is a hybrid's on the slab, corrected to the named method on a cluster that is cut from it, and so isn't independent of that hybrid's."], "members": [{"member": "at two bonded surface atoms (bare Ge and bare Ge)", "note": "Its own record lists a doubt.", "r²SCAN+rVV10": 0.29, "CCSD(T) on a cluster": 0.37, "HSE06-D3(BJ)": 0.13, "rev-vdW-DF2": 0.33, "RPBE": 1.06, "ωB97M-V on a cluster": 0.35}, {"member": "at two bonded surface atoms (bare Si and bare Ge)", "note": "Its own record lists a doubt.", "r²SCAN+rVV10": 0.01, "CCSD(T) on a cluster": 0.18, "HSE06-D3(BJ)": -0.12, "rev-vdW-DF2": 0.04, "RPBE": 0.75, "ωB97M-V on a cluster": 0.15}, {"member": "at two bonded surface atoms (bare Si and bare Si)", "note": "Its own record lists a doubt.", "r²SCAN+rVV10": -0.1, "CCSD(T) on a cluster": 0.1, "HSE06-D3(BJ)": -0.23, "rev-vdW-DF2": -0.12, "RPBE": 0.58, "ωB97M-V on a cluster": 0.03}], "agreement": {"margin": 0.03, "all methods but CCSD(T) on a cluster and RPBE and ωB97M-V on a cluster": {"on_each_member's_sign": {"agree": 2, "disagree": 1}, "on_each_pair's_order": {"agree": 3, "disagree": 0}}, "all methods": {"on_each_member's_sign": {"agree": 1, "disagree": 2}, "on_each_pair's_order": {"agree": 3, "disagree": 0}}, "HSE06-D3(BJ) against r²SCAN+rVV10": {"on_each_member's_sign": {"agree": 2, "disagree": 0, "too_close_to_tell": 1}, "on_each_pair's_order": {"agree": 3, "disagree": 0}, "mean_difference": -0.14, "mean_absolute_difference_as_percent_of_the_mean_size": 105.0, "mean_absolute_difference_in_changes_between_members_as_percent_of_their_mean_size": 7.7}, "rev-vdW-DF2 against r²SCAN+rVV10": {"on_each_member's_sign": {"agree": 2, "disagree": 0, "too_close_to_tell": 1}, "on_each_pair's_order": {"agree": 3, "disagree": 0}, "mean_difference": 0.0167, "mean_absolute_difference_as_percent_of_the_mean_size": 22.5, "mean_absolute_difference_in_changes_between_members_as_percent_of_their_mean_size": 15.4}, "CCSD(T) on a cluster against r²SCAN+rVV10": {"on_each_member's_sign": {"agree": 1, "disagree": 1, "too_close_to_tell": 1}, "on_each_pair's_order": {"agree": 3, "disagree": 0}, "mean_difference": 0.15, "mean_absolute_difference_as_percent_of_the_mean_size": 112.5, "mean_absolute_difference_in_changes_between_members_as_percent_of_their_mean_size": 30.8}, "RPBE against r²SCAN+rVV10": {"on_each_member's_sign": {"agree": 1, "disagree": 1, "too_close_to_tell": 1}, "on_each_pair's_order": {"agree": 3, "disagree": 0}, "mean_difference": 0.73, "mean_absolute_difference_as_percent_of_the_mean_size": 547.5, "mean_absolute_difference_in_changes_between_members_as_percent_of_their_mean_size": 23.1}, "ωB97M-V on a cluster against r²SCAN+rVV10": {"on_each_member's_sign": {"agree": 1, "disagree": 0, "too_close_to_tell": 2}, "on_each_pair's_order": {"agree": 3, "disagree": 0}, "mean_difference": 0.11, "mean_absolute_difference_as_percent_of_the_mean_size": 82.5, "mean_absolute_difference_in_changes_between_members_as_percent_of_their_mean_size": 20.5}}}, {"quantity": "the adsorption energy, in eV", "methods_and_checks": ["Plane-wave PAW DFT on slabs in the DFT code, with no zero-point terms. A learned potential proposed the structures, r²SCAN+rVV10 converged them, and any other method is a single point on those. This sort of step missed our check against measurements. Against 3 measured activation energies of hydrides' and HCl's sticking on Si(001) and Ge(001), with zero-point terms added and the lowest of our mechanisms for each, r²SCAN+rVV10 was off by 0.33 eV on average (98% of their mean size), and too low in each. On the same structures the error was 0.26 eV (77%) in HSE06-D3(BJ), 0.21 eV (62%) in rev-vdW-DF2, 0.19 eV (57%) in RPBE. An apparent activation energy of sticking is only a rough measure of the saddle's energy from the gas. RPBE has no dispersion term, so can put a state that dispersion binds, as it does a large adsorbed molecule, far too high. The methods' agreement is therefore also counted without it. A value “on a cluster” is a hybrid's on the slab, corrected to the named method on a cluster that is cut from it, and so isn't independent of that hybrid's."], "members": [{"member": "at two bonded surface atoms (bare Ge and bare Ge)", "note": "Its own record lists a doubt.", "r²SCAN+rVV10": -0.46, "CCSD(T) on a cluster": -0.49, "HSE06-D3(BJ)": -0.62, "rev-vdW-DF2": -0.42, "RPBE": 0.22, "ωB97M-V on a cluster": -0.54}, {"member": "at two bonded surface atoms (bare Si and bare Ge)", "note": "Its own record lists a doubt.", "r²SCAN+rVV10": -0.53, "CCSD(T) on a cluster": -0.53, "HSE06-D3(BJ)": -0.67, "rev-vdW-DF2": -0.48, "RPBE": 0.18, "ωB97M-V on a cluster": -0.59}, {"member": "at two bonded surface atoms (bare Si and bare Si)", "note": "Its own record lists a doubt.", "r²SCAN+rVV10": -0.54, "CCSD(T) on a cluster": -0.51, "HSE06-D3(BJ)": -0.69, "rev-vdW-DF2": -0.51, "RPBE": 0.13, "ωB97M-V on a cluster": -0.59}], "agreement": {"margin": 0.03, "all methods but CCSD(T) on a cluster and RPBE and ωB97M-V on a cluster": {"on_each_member's_sign": {"agree": 3, "disagree": 0}, "on_each_pair's_order": {"agree": 2, "disagree": 0, "too_close_to_tell": 1}}, "all methods": {"on_each_member's_sign": {"agree": 0, "disagree": 3}, "on_each_pair's_order": {"agree": 1, "disagree": 0, "too_close_to_tell": 2}}, "HSE06-D3(BJ) against r²SCAN+rVV10": {"on_each_member's_sign": {"agree": 3, "disagree": 0}, "on_each_pair's_order": {"agree": 2, "disagree": 0, "too_close_to_tell": 1}, "mean_difference": -0.15, "mean_absolute_difference_as_percent_of_the_mean_size": 29.4, "mean_absolute_difference_in_changes_between_members_as_percent_of_their_mean_size": 25.0}, "rev-vdW-DF2 against r²SCAN+rVV10": {"on_each_member's_sign": {"agree": 3, "disagree": 0}, "on_each_pair's_order": {"agree": 2, "disagree": 0, "too_close_to_tell": 1}, "mean_difference": 0.04, "mean_absolute_difference_as_percent_of_the_mean_size": 7.8, "mean_absolute_difference_in_changes_between_members_as_percent_of_their_mean_size": 25.0}, "CCSD(T) on a cluster against r²SCAN+rVV10": {"on_each_member's_sign": {"agree": 3, "disagree": 0}, "on_each_pair's_order": {"agree": 1, "disagree": 0, "too_close_to_tell": 2}, "mean_difference": 0.0, "mean_absolute_difference_as_percent_of_the_mean_size": 3.9, "mean_absolute_difference_in_changes_between_members_as_percent_of_their_mean_size": 75.0}, "RPBE against r²SCAN+rVV10": {"on_each_member's_sign": {"agree": 0, "disagree": 3}, "on_each_pair's_order": {"agree": 2, "disagree": 0, "too_close_to_tell": 1}, "mean_difference": 0.687, "mean_absolute_difference_as_percent_of_the_mean_size": 134.6, "mean_absolute_difference_in_changes_between_members_as_percent_of_their_mean_size": 50.0}, "ωB97M-V on a cluster against r²SCAN+rVV10": {"on_each_member's_sign": {"agree": 3, "disagree": 0}, "on_each_pair's_order": {"agree": 2, "disagree": 0, "too_close_to_tell": 1}, "mean_difference": -0.0633, "mean_absolute_difference_as_percent_of_the_mean_size": 12.4, "mean_absolute_difference_in_changes_between_members_as_percent_of_their_mean_size": 37.5}}}, {"quantity": "the reaction energy, in eV", "methods_and_checks": ["Plane-wave PAW DFT on slabs in the DFT code, with no zero-point terms. A learned potential proposed the structures, r²SCAN+rVV10 converged them, and any other method is a single point on those. This sort of step missed our check against measurements. Against 3 measured activation energies of hydrides' and HCl's sticking on Si(001) and Ge(001), with zero-point terms added and the lowest of our mechanisms for each, r²SCAN+rVV10 was off by 0.33 eV on average (98% of their mean size), and too low in each. On the same structures the error was 0.26 eV (77%) in HSE06-D3(BJ), 0.21 eV (62%) in rev-vdW-DF2, 0.19 eV (57%) in RPBE. An apparent activation energy of sticking is only a rough measure of the saddle's energy from the gas. RPBE has no dispersion term, so can put a state that dispersion binds, as it does a large adsorbed molecule, far too high. The methods' agreement is therefore also counted without it. A value “on a cluster” is a hybrid's on the slab, corrected to the named method on a cluster that is cut from it, and so isn't independent of that hybrid's."], "members": [{"member": "at two bonded surface atoms (bare Ge and bare Ge)", "note": "Its own record lists a doubt.", "r²SCAN+rVV10": -2.09, "HSE06-D3(BJ)": -2.31, "rev-vdW-DF2": -1.77, "RPBE": -0.9}, {"member": "at two bonded surface atoms (bare Si and bare Ge)", "note": "Its own record lists a doubt.", "r²SCAN+rVV10": -2.27, "HSE06-D3(BJ)": -2.5, "rev-vdW-DF2": -1.98, "RPBE": -1.11}, {"member": "at two bonded surface atoms (bare Si and bare Si)", "note": "Its own record lists a doubt.", "r²SCAN+rVV10": -2.57, "HSE06-D3(BJ)": -2.77, "rev-vdW-DF2": -2.33, "RPBE": -1.48}], "agreement": {"margin": 0.03, "all methods but RPBE": {"on_each_member's_sign": {"agree": 3, "disagree": 0}, "on_each_pair's_order": {"agree": 3, "disagree": 0}}, "all methods": {"on_each_member's_sign": {"agree": 3, "disagree": 0}, "on_each_pair's_order": {"agree": 3, "disagree": 0}}, "HSE06-D3(BJ) against r²SCAN+rVV10": {"on_each_member's_sign": {"agree": 3, "disagree": 0}, "on_each_pair's_order": {"agree": 3, "disagree": 0}, "mean_difference": -0.217, "mean_absolute_difference_as_percent_of_the_mean_size": 9.4, "mean_absolute_difference_in_changes_between_members_as_percent_of_their_mean_size": 6.2}, "rev-vdW-DF2 against r²SCAN+rVV10": {"on_each_member's_sign": {"agree": 3, "disagree": 0}, "on_each_pair's_order": {"agree": 3, "disagree": 0}, "mean_difference": 0.283, "mean_absolute_difference_as_percent_of_the_mean_size": 12.3, "mean_absolute_difference_in_changes_between_members_as_percent_of_their_mean_size": 16.7}, "RPBE against r²SCAN+rVV10": {"on_each_member's_sign": {"agree": 3, "disagree": 0}, "on_each_pair's_order": {"agree": 3, "disagree": 0}, "mean_difference": 1.15, "mean_absolute_difference_as_percent_of_the_mean_size": 49.6, "mean_absolute_difference_in_changes_between_members_as_percent_of_their_mean_size": 20.8}}}]}